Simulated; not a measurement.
{"formula": "AgZn6Ga", "space_group": "Amm2", "property": "Bader charges", "method": {"name": "r²SCAN, with Bader's analysis of the density", "program": "our DFT code", "known_error": "In our tests on over 100 crystals, our DFT code's and VASP's mean charges of an element differed by 0.01 e in the median, and by about 0.3 e at most, in perchlorates, where our DFT code's match a calculation with all the electrons."}, "notes": ["A Bader charge is not an oxidation state: in a salt it's usually smaller, and in an alloy it also counts how the atoms share the space.", "Our own script averages the atoms' charges, and gives any maximum of the density on a bond between two like atoms of a non-metal or metalloid to those atoms.", "Electrons between the atoms, as in an electride, count as an atom's unless the density has a maximum there."], "structure": {"cell": {"a": 3.908, "b": 7.821, "c": 7.838}, "sites": [["Ag", "2a", 0, 0, 0], ["Zn", "2a", 0, 0, 0.4885], ["Zn", "2b", 0.5, 0, 0.2512], ["Zn", "4d", 0, 0.2487, 0.2462], ["Zn", "4e", 0.5, 0.2462, 0.4956], ["Ga", "2b", 0.5, 0, 0.7402]], "relaxed_in": "r²SCAN", "starting_structure": "a calculated one from the Alexandria database"}, "values": {"mean_charges_e": {"Ag": -0.35, "Zn": 0.07, "Ga": -0.07}, "mean_basin_volumes_Å3": {"Ag": 17.9, "Zn": 14.3, "Ga": 16.3}}, "ground_state": {"method": "r²SCAN", "program": "our DFT code", "energy_above_hull_meV_per_atom": 64, "magnetic_order": "none"}, "run_times": {"this_property": ["Our DFT code, r²SCAN single point with Bader charges (8 atoms, 800 k-points): 1.8 min on 4 vCPUs (Intel Xeon)."]}}